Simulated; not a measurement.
{"formula": "CaYAuTe3", "space_group": "P2_1/m", "property": "surface energy and band edges", "of": {"face": "(0 0 1)", "termination": "2 Te, with Y at 0.28 Å beneath it as cut"}, "method": {"name": "r²SCAN+rVV10 on a slab, with HSE06 for the band edges that are marked so", "program": "dft", "known_error": "In our tests on ten faces, ionisation energies were on average 0.4 eV off in HSE06 and 0.8 in r²SCAN, and up to 1.1 and 1.7 too low (MgO), and seven faces' affinities 0.3 and 0.4 eV off on average, and up to 0.9 and 1.2; the surface energy is untested."}, "notes": ["The cut breaks 5.6 Y–Te (3.14 Å) bonds per nm², for the two new faces together.", "The slab is bare and stoichiometric. A learned potential (PET-OMat) chose its cut and starting positions, from which r²SCAN+rVV10 relaxed it, with its middle held. A reconstruction may have been missed.", "The values leave out spin–orbit coupling.", "The remaining notes are on the crystal's structure and ground state.", "Without spin–orbit coupling, a narrow gap in r²SCAN+rVV10 of a compound of Sb, Te, Hg or Tl can be too wide as well as too narrow."], "values": {"surface_energy_J_per_m2": 0.41, "ionisation_energy_eV": 4.8, "electron_affinity_eV": 4.37, "ionisation_energy_hse06_eV": 4.98, "electron_affinity_hse06_eV": 4.21, "gap_at_face_eV": 0.43, "tensile_surface_stress_averaged_over_directions_N_per_m": 0.6, "outer_atoms_move_out_from_slab_middle_A": {"Te": 0.09}}, "structure": {"cell": {"a": 8.352, "b": 4.255, "c": 10.148, "beta": 103.1}, "sites": [["Ca", "2e", 0.209, 0.25, 0.2808], ["Y", "2e", 0.6814, 0.25, 0.1737], ["Au", "2e", 0.0927, 0.25, 0.586], ["Te", "2e", 0.0659, 0.25, 0.8524], ["Te", "2e", 0.5881, 0.25, 0.8557], ["Te", "2e", 0.7128, 0.25, 0.4776]], "relaxed_in": "r²SCAN+rVV10", "starting_structure": "a calculated one from the Open Quantum Materials Database", "slab": {"atoms": 36, "thickness_A": 29.7, "surface_cell": {"a": 4.25, "b": 8.35, "gamma": 90.0}}}, "ground_state": {"method": "r²SCAN+rVV10", "program": "dft", "energy_above_hull_meV_per_atom": 32, "magnetic_order": "none"}, "run_times": {"this_property": ["The learned potential PET-OMat, first guess at the structure, which DFT may not use (12 atoms): 8 s on 4 vCPUs (AMD EPYC).", "The learned potential PET-OMat, screening and relaxations of candidate slabs, 3 runs (at most 128 atoms): from 48 s (1 face) to 5.2 min (13 faces) on 16 vCPUs, summing to 7.6 min.", "r²SCAN+rVV10 relaxation in a fixed cell, 6 runs (cell with vacuum): from 55 s (36 atoms, 18 k-points, 4 steps) to 3.7 min (72 atoms, 6 k-points, 7 steps) on 16 vCPUs (Intel Xeon), summing to 10 min.", "r²SCAN+rVV10 single point, 10 runs: from 10 s (12 atoms, 105 k-points) to 3.7 min (72 atoms, 12 k-points, cell with vacuum) on 16 vCPUs (Intel Xeon), summing to 9.0 min.", "r²SCAN+rVV10 single point, 2 runs (24 atoms, 8 k-points, cell with vacuum): 29 to 51 s each on 4 vCPUs (Intel Xeon).", "r²SCAN+rVV10 single point with band energies, 3 runs (cell with vacuum): from 1.7 min (36 atoms, 21 k-points, bands at 21 k-points) to 6.7 min (72 atoms, 12 k-points, bands at 17 k-points) on 16 vCPUs (Intel Xeon), summing to 10 min.", "r²SCAN+rVV10 single point with band energies, 2 runs (12 atoms, bands at 1 k-point): 12 s (48 k-points) and 14 s (70 k-points) on 4 vCPUs (Intel Xeon).", "HSE06 single point with band energies (12 atoms, 48 k-points, bands at 1 k-point): 43 s on 16 vCPUs (Intel Xeon).", "HSE06 single point, 3 runs (cell with vacuum): from 78 s (24 atoms, 8 k-points) to 4.7 min (48 atoms, 4 k-points) on 16 vCPUs (Intel Xeon), summing to 8.6 min.", "Together these used 12 vCPU-hours.", "These runs were for 3 cuts of its faces together."]}}